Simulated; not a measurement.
{"material": "amorphous Hf₇₆Sc₁₄Si₁₀ oxide", "family": "amorphous high-κ oxides", "design": {"base": "Hf", "second": "Sc", "second_percent": 14, "third": "Si", "third_percent": 10, "fourth": null, "fourth_percent": 0, "nitrogen": 0}, "nominal_atomic_percent": {"Hf": 25.94, "O": 65.87, "Sc": 4.78, "Si": 3.41}, "method": "One cell of this glass, which learned potentials quenched from the melt and DFT then relaxed. One cell's values scatter about the glass's. Springs kept the hot anions from pairing. So fast a quench leaves more disorder than a real glass has, and the composition may really crystallise or unmix. VASP then calculated the cells in r²SCAN+rVV10 at one k-point, without spin. A cell counts as relaxed if no force is over 0.15 eV/Å. A learned potential proposes how the ions follow a strain or a field, and directions in which it slides are pinned. That can leave one cell's modulus a fifth too high. The moduli are Voigt's averages, an upper bound. Neighbours are counted within 1.32 times the cation's usual distance to its three nearest anions, and their means are over the cations. The mean bond length averages each kind of bond's median. The formation energy is from the elements' crystals and molecules, whose runs had their own cutoff and k-meshes, with no correction. The electrons' responses are plain r²SCAN's. The spectrum is of independent electrons on a finer mesh, with the empty bands raised by HSE06's shift. Tauc's line is fitted where α is 30,000 to 200,000 per cm, and no gap is given where it ends well below the cells' lowest transitions. The index is at 633 nm, from ε∞ in a finite field, with that spectrum's dispersion.", "check_against_measurements": {"summary": "Against measurements on dense films and bulk glasses of oxides and oxynitrides, this method's mean error, and its root-mean-square error in a change, were: density 1% low and 5% (45 cases); Young's modulus 18% low and 21% (29 cases); index 1% high and 3% (34 cases); dielectric constant κ 3% low and 37% (76 cases); Tauc gap 13% low and 23% (31 cases, and 1 with no value). Over amorphous materials of all sorts, they were 1% high and 2% for 50 bond lengths, and 1% high and 13% for 53 coordination numbers. No formation energy or thermal conductivity was compared.", "properties": {"density": {"bar": "met", "least_change_taken_as_resolved": "12%"}, "Young's modulus": {"bar": "missed, with an error in a change of 21% (23% among films), against a bar of 11% and 64% for predicting no change", "least_change_taken_as_resolved": "26%"}, "refractive index": {"bar": "missed, with an error in a change of 4.1% among films, against a bar of 3.5% and 19% for predicting no change", "least_change_taken_as_resolved": "7%"}, "dielectric constant κ": {"bar": "missed, with an error in a change of 37% (45% among films), against a bar of 15% and 90% for predicting no change", "least_change_taken_as_resolved": "57%"}, "Tauc gap": {"bar": "missed, with an error in a change of 23%, against a bar of 9% and 39% for predicting no change", "least_change_taken_as_resolved": "26%"}, "mean bond length": {"bar": "missed, with an error in a change of 2.7% among films, against a bar of 2% and 22% for predicting no change", "least_change_taken_as_resolved": "4%"}, "mean coordination number": {"bar": "missed, with an error in a change of 13% (15% among films), against a bar of 10% and 69% for predicting no change", "least_change_taken_as_resolved": "17%"}}}, "atoms_in_the_cell": {"Hf": 26, "O": 67, "Sc": 6, "Si": 3}, "density_g_per_cm3": 8.004, "youngs_modulus_gpa": 143.43, "mean_coordination": 6.086, "mean_bond_length_angstrom": 2.081, "formation_energy_ev_per_atom": -3.657, "static_dielectric_constant": 17.174, "refractive_index": 2.046, "tauc_gap_ev": 5.536, "bulk_modulus_gpa": 102.874, "shear_modulus_gpa": 56.574, "electronic_dielectric_constant": 4.066, "hse06_gap_between_levels_at_gamma_ev": 5.422, "failures": [], "structure_from_the_learned_potential": {"cubic_cell_side_angstrom": 10.832, "positions_angstrom": {"Hf": [[5.949, 1.222, 1.394], [5.827, 2.938, 4.762], [0.543, 3.39, 2.865], [3.504, 9.56, 1.931], [3.132, 6.671, 9.972], [2.95, 4.411, 4.818], [6.894, 10.533, 6.107], [5.92, 5.175, 7.31], [8.531, 1.091, 3.278], [2.877, 1.064, 10.292], [10.451, 5.402, 7.872], [0.197, 6.289, 0.646], [3.083, 6.227, 2.16], [5.504, 1.495, 8.377], [10.627, 3.061, 10.318], [8.784, 4.613, 4.637], [0.547, 9.49, 9.745], [4.416, 8.675, 4.911], [0.752, 2.42, 6.494], [8.437, 2.834, 7.545], [8.419, 0.468, 10.003], [6.082, 5.268, 2.087], [8.133, 6.198, 9.741], [0.127, 6.878, 4.367], [2.086, 7.27, 6.965], [2.641, 10.493, 7.338]], "O": [[8.805, 2.519, 9.502], [1.96, 10.221, 0.455], [3.54, 7.976, 8.437], [1.794, 2.734, 10.281], [9.875, 4.056, 6.34], [2.207, 6.403, 5.051], [6.365, 1.058, 10.206], [1.09, 7.63, 10.263], [10.363, 1.1, 0.05], [9.663, 10.059, 8.842], [6.515, 1.518, 3.405], [8.96, 6.56, 4.605], [2.169, 4.558, 2.893], [1.636, 9.916, 3.113], [2.559, 1.72, 7.214], [10.669, 8.888, 5.002], [1.524, 1.718, 2.228], [6.471, 7.191, 2.439], [4.062, 0.085, 8.839], [5.629, 3.176, 1.273], [8.214, 9.111, 2.4], [7.454, 0.83, 7.947], [4.955, 9.871, 6.648], [10.334, 0.165, 3.418], [10.073, 5.197, 9.932], [10.594, 4.163, 1.207], [5.766, 1.549, 6.245], [4.246, 5.144, 8.771], [5.176, 7.053, 6.339], [0.401, 3.479, 8.38], [3.987, 0.682, 1.172], [6.43, 6.671, 8.738], [8.355, 0.329, 5.063], [1.465, 2.759, 4.631], [7.549, 8.975, 7.134], [9.412, 2.824, 3.555], [4.503, 5.613, 0.661], [1.321, 0.3, 5.454], [4.148, 2.581, 9.528], [3.974, 10.438, 3.917], [7.283, 3.907, 6.032], [1.726, 5.874, 8.494], [6.289, 3.423, 8.413], [8.337, 4.945, 8.122], [5.658, 9.731, 1.909], [3.431, 7.932, 0.721], [8.024, 0.879, 1.307], [7.777, 9.358, 10.595], [0.123, 6.815, 6.498], [7.053, 4.273, 3.548], [1.997, 4.192, 6.594], [9.014, 7.146, 0.642], [3.981, 2.666, 4.097], [7.083, 5.098, 0.216], [1.544, 0.212, 8.961], [1.034, 8.929, 7.759], [4.705, 4.312, 5.964], [2.724, 8.913, 5.937], [9.483, 7.26, 8.539], [4.484, 5.337, 3.355], [0.879, 6.986, 2.445], [9.863, 1.593, 6.936], [3.703, 7.928, 3.212], [10.234, 9.386, 0.747], [2.023, 5.515, 0.422], [10.724, 4.922, 4.036], [6.411, 9.119, 4.379]], "Sc": [[9.623, 8.711, 7.254], [5.579, 8.262, 7.837], [0.46, 0.117, 1.608], [5.384, 4.093, 10.291], [2.586, 3.793, 8.498], [2.7, 1.182, 3.86]], "Si": [[8.745, 8.753, 0.884], [6.656, 8.754, 2.783], [0.561, 10.156, 4.358]]}}, "structure_relaxed_by_dft": {"cubic_cell_side_angstrom": 10.797, "positions_angstrom": {"Hf": [[5.929, 1.204, 1.397], [5.815, 2.969, 4.724], [0.54, 3.371, 2.867], [3.491, 9.524, 1.927], [3.116, 6.65, 9.94], [2.932, 4.393, 4.806], [6.843, 10.507, 6.057], [5.899, 5.177, 7.297], [8.503, 1.066, 3.27], [2.866, 1.063, 10.278], [10.418, 5.378, 7.835], [0.196, 6.254, 0.643], [3.079, 6.198, 2.151], [5.463, 1.482, 8.334], [10.578, 3.054, 10.285], [8.769, 4.596, 4.621], [0.546, 9.458, 9.702], [4.382, 8.609, 4.909], [0.756, 2.384, 6.484], [8.38, 2.821, 7.514], [8.378, 0.469, 9.958], [6.076, 5.245, 2.062], [8.111, 6.207, 9.702], [0.131, 6.861, 4.346], [2.081, 7.242, 6.948], [2.663, 10.441, 7.324]], "O": [[8.764, 2.51, 9.465], [1.957, 10.175, 0.452], [3.508, 7.985, 8.415], [1.779, 2.731, 10.253], [9.832, 4.028, 6.33], [2.238, 6.394, 5.029], [6.33, 1.072, 10.177], [1.09, 7.6, 10.229], [10.331, 1.085, 0.036], [9.621, 10.031, 8.808], [6.501, 1.505, 3.409], [8.93, 6.548, 4.547], [2.161, 4.537, 2.88], [1.641, 9.878, 3.106], [2.608, 1.72, 7.205], [10.635, 8.864, 4.994], [1.521, 1.718, 2.193], [6.456, 7.173, 2.408], [4.063, 0.06, 8.859], [5.61, 3.165, 1.287], [8.196, 9.097, 2.408], [7.411, 0.81, 7.928], [4.894, 9.874, 6.64], [10.324, 0.18, 3.411], [10.037, 5.179, 9.891], [10.547, 4.156, 1.213], [5.788, 1.576, 6.21], [4.234, 5.132, 8.736], [5.128, 7.068, 6.333], [0.396, 3.45, 8.352], [3.956, 0.7, 1.211], [6.398, 6.676, 8.713], [8.353, 0.263, 5.043], [1.469, 2.732, 4.616], [7.492, 8.96, 7.119], [9.381, 2.807, 3.558], [4.494, 5.59, 0.651], [1.331, 0.303, 5.461], [4.125, 2.57, 9.503], [3.973, 10.399, 3.913], [7.259, 3.921, 6.002], [1.713, 5.853, 8.468], [6.256, 3.405, 8.368], [8.29, 4.938, 8.094], [5.645, 9.708, 1.898], [3.42, 7.9, 0.718], [8.008, 0.856, 1.299], [7.736, 9.302, 10.549], [0.132, 6.774, 6.456], [7.051, 4.256, 3.517], [1.97, 4.179, 6.577], [8.988, 7.11, 0.658], [3.973, 2.672, 4.07], [7.063, 5.08, 0.194], [1.545, 0.222, 8.927], [1.02, 8.894, 7.734], [4.688, 4.329, 5.934], [2.686, 8.884, 5.905], [9.463, 7.245, 8.492], [4.487, 5.308, 3.338], [0.893, 6.956, 2.432], [9.819, 1.574, 6.912], [3.699, 7.894, 3.194], [10.197, 9.351, 0.736], [2.021, 5.479, 0.408], [10.724, 4.9, 4.066], [6.373, 9.085, 4.372]], "Sc": [[9.582, 8.71, 7.213], [5.555, 8.285, 7.853], [0.459, 0.114, 1.594], [5.37, 4.062, 10.263], [2.571, 3.769, 8.478], [2.722, 1.181, 3.818]], "Si": [[8.711, 8.72, 0.886], [6.635, 8.729, 2.779], [0.577, 10.129, 4.357]]}}, "run_times": ["melt and quench on the learned potential PET-MAD-S 1.6 (with VASP's single points, to correct its pressure), 6 runs (97 to 102 atoms): 3,056 to 6,252 s each on 4 vCPUs (AMD EPYC, Intel Xeon).", "r²SCAN+rVV10 relaxation in VASP, 6 runs (97 to 102 atoms): 301 to 1,047 s each on 16 vCPUs (AMD EPYC, Intel Xeon).", "r²SCAN response to a field in VASP, 4 runs (100 to 102 atoms): 846 to 1,873 s each on 16 vCPUs (AMD EPYC, Intel Xeon).", "r²SCAN+rVV10 force constants in VASP, 4 runs (100 to 102 atoms): 573 to 1,486 s each on 16 vCPUs (AMD EPYC, Intel Xeon).", "r²SCAN+rVV10 elastic constants in VASP, 6 runs (97 to 102 atoms): 1,252 to 2,241 s each on 16 vCPUs (AMD EPYC, Intel Xeon).", "HSE06 levels in VASP, 4 runs (100 to 102 atoms): 196 to 419 s each on 16 vCPUs (AMD EPYC, Intel Xeon).", "r²SCAN optical spectrum in VASP, 4 runs (100 to 102 atoms): 742 to 1,083 s each on 16 vCPUs (AMD EPYC)."]}